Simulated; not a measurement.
{"formula": "Sr(PF6)F", "space_group": "P-1", "property": "Seebeck coefficient against doping and temperature", "of": {"carriers": "holes"}, "method": {"name": "Boltzmann equation at a constant relaxation time, on r²SCAN's bands with spin–orbit coupling", "program": "The DFT code and BoltzTraP2 26.3.1", "known_error": "In our only tests with gaps over 1 eV in r²SCAN, on three oxides and TiCoSb, whose gaps reach 2.2 eV, it fell short of all 14 measured coefficients, typically by a third."}, "notes": ["BoltzTraP2 interpolated the bands from 232 k-points that symmetry leaves distinct, and misses further points near the edges by about 1 meV.", "Each mass is that of one parabolic band with as many holes and the same conductivity or Seebeck coefficient.", "While one sign of carrier conducts, the coefficient depends on how the relaxation time changes with energy, and not on its length. The second set of values has scattering in proportion to the density of states, which in doped crystals missed measurements by more, nearly always falling short, and sometimes had the wrong sign.", "Doping only moves the Fermi level in the static crystal's bands, which is crude at 10²¹ per cm³. Phonon drag and polarons are left out, and whether the crystal can be so doped or so heated isn't calculated.", "The remaining notes are on the crystal's structure and ground state.", "The gap of a halide in r²SCAN is typically 25 to 35% too narrow, by our tests."], "caution": "Some of these results are doubtful; see the notes after them.", "values": {"net_doping_per_cm3": [1e+18, 1e+19, 1e+20, 1e+21], "seebeck_coefficient_microvolt_per_K": {"300 K": [707, 509, 309, 94], "600 K": [748, 550, 351, 151], "900 K": [793, 595, 397, 201]}, "seebeck_coefficient_with_scattering_by_density_of_states_microvolt_per_K": {"300 K": [728, 529, 328, 101], "600 K": [740, 542, 342, 132], "900 K": [772, 573, 374, 173]}, "seebeck_coefficient_by_axis_microvolt_per_K": {"best conducting": {"300 K": [707, 509, 309, 94], "600 K": [748, 550, 351, 150], "900 K": [792, 594, 396, 200]}, "second": {"300 K": [798, 603, 422, 320], "600 K": [954, 756, 556, 345], "900 K": [952, 754, 555, 351]}, "third": {"300 K": [885, 688, 482, 263], "600 K": [944, 746, 547, 346], "900 K": [957, 759, 560, 357]}}, "conductivity_over_relaxation_time_1e18_per_ohm_m_s": {"300 K": [0.0087, 0.087, 0.87, 7.8], "600 K": [0.0058, 0.058, 0.57, 4.9], "900 K": [0.0037, 0.037, 0.37, 3.2]}, "conductivity_over_relaxation_time_by_axis_1e18_per_ohm_m_s": {"best conducting": {"300 K": [0.026, 0.26, 2.6, 23], "600 K": [0.017, 0.17, 1.7, 15], "900 K": [0.011, 0.11, 1.1, 9.6]}, "second": {"300 K": [7.5e-06, 7.5e-05, 0.00075, 0.012], "600 K": [2.5e-05, 0.00026, 0.0026, 0.032], "900 K": [3.9e-05, 0.00039, 0.0039, 0.042]}, "third": {"300 K": [6.2e-06, 6.2e-05, 0.00064, 0.0083], "600 K": [1.7e-05, 0.00017, 0.0017, 0.02], "900 K": [2.5e-05, 0.00025, 0.0025, 0.027]}}, "fermi_level_below_the_valence_band_top_eV": {"300 K": [-0.18, -0.12, -0.05, 0.03], "600 K": [-0.38, -0.26, -0.14, -0.01], "900 K": [-0.62, -0.44, -0.26, -0.07]}, "conductivity_mass_in_electron_masses": {"300 K": [3.2, 3.2, 3.3, 3.6], "600 K": [4.8, 4.8, 4.9, 5.8], "900 K": [7.6, 7.6, 7.7, 8.7]}, "seebeck_mass_in_electron_masses": {"300 K": [5.2, 5.2, 5.1, 3.4], "600 K": [3.6, 3.6, 3.5, 3.1], "900 K": [3.4, 3.4, 3.4, 3.2]}, "highest_power_factor_over_relaxation_time_1e10_W_per_m_K2_s": {"300 K": 11, "600 K": 12, "900 K": 13}, "doping_at_that_power_factor_per_cm3": {"300 K": 4e+20, "600 K": 6e+20, "900 K": 1e+21}, "seebeck_coefficient_at_that_power_factor_microvolt_per_K": {"300 K": 195, "600 K": 194, "900 K": 201}, "gap_of_these_bands_eV": 7.8}, "structure": {"cell": {"a": 4.607, "b": 7.026, "c": 7.57, "alpha": 104.43, "beta": 85.76, "gamma": 98.12}, "sites": [["Sr", "2i", 0.2377, 0.3163, 0.3312], ["P", "2i", 0.3371, 0.1857, 0.8135], ["F", "2i", 0.1187, -0.0138, 0.8257], ["F", "2i", 0.2, 0.1795, 0.6202], ["F", "2i", 0.0979, 0.319, 0.9214], ["F", "2i", 0.2556, 0.6031, 0.5882], ["F", "2i", 0.441, 0.619, 0.2031], ["F", "2i", 0.5268, 0.8084, 0.9934], ["F", "2i", 0.4216, -0.0483, 0.2928]], "relaxed_in": "r²SCAN", "starting_structure": "a guess, made by putting other elements into another crystal's structure, and relaxing or resizing it with learned potentials"}, "ground_state": {"method": "r²SCAN", "program": "dft", "energy_above_hull_meV_per_atom": 0, "magnetic_order": "none"}, "notes_on_the_results": {"notes": ["The bands have a gap of 7.80 eV, against a gap of 7.80 eV without spin–orbit coupling.", "Within 0.3 eV of their top, the valence bands have maxima at the zone-boundary point k = (0, 0, 0.5) (one valley), at Γ (one valley, 0.12 eV lower) and at a point near k = (0.14, 0.12, −0.12) (2 valleys, 0.25 eV lower). Here k is in the reciprocal axes of the conventional cell. Valleys with a barrier of under 15 meV between them count as one.", "The values without an axis are for grains of all orientations side by side. In so low a symmetry the axes are the conductivity's principal ones, which are found anew at each doping and temperature. It can conduct under 5% as well along the second and along the third as it does at best, so the coefficient there is of little use.", "The highest power factor is sought among the dopings of 10¹⁷ to 10²¹ per cm³ that give the coefficient the carriers' own sign, and leave the Fermi level within 0.5 eV of the gap. At 900 K it is still rising at one of those limits.", "The remaining notes are on the crystal's structure and ground state.", "The crystal's relaxation moved far from the starting structure."]}, "run_times": {"this_property": ["r²SCAN+SOC single point with band energies, 3 runs (18 atoms, 45 k-points): from 15 s (bands at 7 k-points) to 67 s (bands at 174 k-points) on 16 vCPUs (AMD EPYC), summing to 1.9 min.", "BoltzTraP2, band interpolation and Boltzmann transport (18 atoms, 13 bands, 232 irreducible k-points): 9 s on 4 vCPUs (Intel Xeon).", "BoltzTraP2, band interpolation and search for valleys (18 atoms, 13 bands, 232 irreducible k-points): 4 s on 4 vCPUs (Intel Xeon).", "Together these used 32 vCPU-minutes."]}}